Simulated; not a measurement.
{"formula": "Li6Mn5SbO12", "space_group": "C2", "property": "Bader charges", "method": {"name": "r²SCAN+U (U = 1.7 eV on Mn), with Bader's analysis of the density", "program": "our DFT code", "known_error": "In our tests on over 100 crystals, our DFT code's and VASP's mean charges of an element differed by 0.01 e in the median, and by about 0.3 e at most, in perchlorates, where our DFT code's match a calculation with all the electrons."}, "notes": ["Sites are numbered by element in the order of the structure's list, and are given only where an element's atoms differ by 0.05 e or more.", "A Bader charge is not an oxidation state: in a salt it's usually smaller, and in an alloy it also counts how the atoms share the space.", "Our own script averages the atoms' charges, and gives any maximum of the density on a bond between two like atoms of a non-metal or metalloid to those atoms.", "The values leave out spin–orbit coupling.", "The remaining notes are on the crystal's structure and ground state.", "In our tests on oxides, the gap in r²SCAN with a U missed measured ones by 0.5 eV on average, and was about as often too wide as too narrow.", "r²SCAN+U can choose the wrong magnetic order, or give one to a crystal that really has none."], "values": {"mean_charges_e": {"Li": 0.9, "Mn": 1.66, "Sb": 3.02, "O": -1.39}, "charges_of_unlike_sites_e": {"Mn1": 1.76, "Mn2": 1.75, "Mn3": 1.47, "Mn4": 1.82, "Mn5": 1.53, "O1": -1.38, "O2": -1.45, "O3": -1.45, "O4": -1.33, "O5": -1.39, "O6": -1.36}, "mean_basin_volumes_Å3": {"Li": 3.2, "Mn": 8.8, "Sb": 8.9, "O": 14.9}}, "structure": {"cell": {"a": 5.479, "b": 8.926, "c": 10.383, "beta": 99.26}, "sites": [["Li", "4c", 0.2401, 0, 0.7839], ["Li", "4c", 0.2539, 0.1648, 0.212], ["Li", "4c", 0.2448, 0.3265, 0.7844], ["Mn", "2a", 0, 0.3304, 0], ["Mn", "2a", 0, 0.6646, 0], ["Mn", "2a", 0, 0.9966, 0], ["Mn", "2b", 0, 0.1603, 0.5], ["Mn", "2b", 0, 0.8276, 0.5], ["Sb", "2b", 0, 0.4964, 0.5], ["O", "4c", 0.0914, 0.497, 0.8918], ["O", "4c", 0.0975, 0.8174, 0.8831], ["O", "4c", 0.0997, 0.1774, 0.8846], ["O", "4c", 0.1688, 0.3253, 0.6011], ["O", "4c", 0.1867, 0.647, 0.6103], ["O", "4c", 0.2107, 0.006, 0.6]], "relaxed_in": "r²SCAN+U (U = 1.7 eV on Mn)", "starting_structure": "a calculated one from the Materials Project"}, "ground_state": {"method": "r²SCAN+U", "program": "our DFT code", "energy_above_hull_meV_per_atom": 57, "magnetic_order": "antiferromagnetic"}, "run_times": {"this_property": ["Our DFT code, r²SCAN+U single point with Bader charges (48 atoms, 90 k-points, spin-polarised): 9.0 min on 16 vCPUs (Intel Xeon)."]}}